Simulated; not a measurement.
{"formula": "Ti6Ni16Si7", "space_group": "Fm-3m", "property": "plasma frequency and Fermi velocity", "method": {"name": "r²SCAN", "program": "The DFT code and BoltzTraP2 26.3.1", "known_error": "In our tests on 28 metals, its plasma frequencies missed the measured ones by 13% in the median and were mostly too high, most of all in the magnets Fe and FeSn, at 1.7 and 2.6 times the measured."}, "notes": ["BoltzTraP2 interpolated the bands from 165 irreducible k-points. The sums over the Fermi surface are at 300 K, without spin–orbit coupling. The plasma frequency is Drude's, unscreened. All electrons are taken to have one mean free path λ, which isn't calculated. Correlations that make electrons heavier are left out."], "values": {"plasma_frequency_eV": 1.86, "rms_fermi_velocity_1e5_m_per_s": 1.67, "resistivity_times_mean_free_path_1e-16_ohm_m2": 26.0}, "structure": {"cell": {"a": 11.086}, "sites": [["Ti", "24e", 0.2978, 0, 0], ["Ni", "32f", 0.1178, 0.1178, 0.1178], ["Ni", "32f", 0.3339, 0.3339, 0.3339], ["Si", "4a", 0, 0, 0], ["Si", "24d", 0, 0.25, 0.25]], "relaxed_in": "r²SCAN", "starting_structure": "a calculated one from the Materials Project"}, "ground_state": {"method": "r²SCAN", "program": "dft", "energy_above_hull_meV_per_atom": 0, "magnetic_order": "none"}, "notes_on_the_results": {"notes": ["On their own k-mesh, these sums have 0.56 states per eV and atom at the Fermi level."]}, "run_times": {"this_property": ["r²SCAN single point with band energies, 7 runs (29 atoms, 5×5×5 k-mesh): from 18 s (bands at 16 k-points) to 92 s (bands at 320 k-points) on 16 vCPUs (AMD EPYC), summing to 6.1 min.", "BoltzTraP2, band interpolation and Boltzmann transport, 4 runs (29 atoms, 13 bands): from 4 s (16 irreducible k-points) to 7 s (165 irreducible k-points) on 4 vCPUs (Intel Xeon), summing to 21 s.", "Together these used 1.7 vCPU-hours."]}}